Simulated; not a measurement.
{"formula": "Sr16V8O31", "space_group": "P1", "property": "band gap", "method": {"name": "HSE06, without phonons or spin–orbit coupling", "program": "dft", "known_error": "In our tests on seven magnetic oxides of Ti or V, HSE06's gap was 0.9 to 2.2 eV wider than the measured one."}, "notes": ["Whether the gap is direct is left open, since the calculated cell is nearly 8 copies of a smaller one, whose bands it folds together.", "HSE06 can hold up moments and open a false gap in a compound that is really a metal, as many with one d electron or a mixed valence are.", "The remaining notes are on the crystal's structure and ground state.", "r²SCAN+U can choose the wrong magnetic order, or give one to a crystal that really has none.", "With a U, an order of the d orbitals can distort a crystal far more than it really does."], "caution": "The crystal's structure or ground state is in some doubt; see the notes after the results.", "values": {"gap_type": null, "least_direct_gap_eV": null, "sizes_of_the_largest_moments_within_atomic_spheres_μB": {"V": 1.41}}, "structure": {"cell": {"a": 6.853, "b": 10.904, "c": 11.659, "alpha": 62.24, "beta": 77.63, "gamma": 89.97}, "sites": [["Sr", "1a", 0, 0, 0], ["Sr", "1a", 0.0011, 0.4966, 0.9991], ["Sr", "1a", 0.1899, 0.0585, 0.3896], ["Sr", "1a", 0.1935, 0.5638, 0.3854], ["Sr", "1a", 0.2338, 0.3657, 0.7576], ["Sr", "1a", 0.2589, 0.8848, 0.745], ["Sr", "1a", 0.4335, 0.4257, 0.1477], ["Sr", "1a", 0.4354, 0.9287, 0.144], ["Sr", "1a", 0.5043, 0.2464, 0.4979], ["Sr", "1a", 0.5091, 0.7691, 0.4869], ["Sr", "1a", 0.6794, 0.2905, 0.9037], ["Sr", "1a", 0.6925, 0.8132, 0.8878], ["Sr", "1a", 0.7544, 0.1295, 0.2463], ["Sr", "1a", 0.7634, 0.6342, 0.2371], ["Sr", "1a", 0.936, 0.1745, 0.6407], ["Sr", "1a", 0.957, 0.6945, 0.6329], ["V", "1a", 0.2216, 0.2158, 0.0698], ["V", "1a", 0.222, 0.7164, 0.0695], ["V", "1a", 0.4682, 0.0909, 0.821], ["V", "1a", 0.4694, 0.5956, 0.8241], ["V", "1a", 0.7236, 0.4638, 0.5641], ["V", "1a", 0.7237, 0.9696, 0.5675], ["V", "1a", 0.9701, 0.8437, 0.3181], ["V", "1a", 0.9727, 0.3427, 0.3169], ["O", "1a", 0.0893, 0.0218, 0.2009], ["O", "1a", 0.0933, 0.7777, 0.1953], ["O", "1a", 0.103, 0.2779, 0.1879], ["O", "1a", 0.1028, 0.5347, 0.188], ["O", "1a", 0.2098, 0.801, 0.4005], ["O", "1a", 0.2156, 0.3123, 0.397], ["O", "1a", 0.2283, 0.1316, 0.7392], ["O", "1a", 0.2735, 0.6195, 0.7279], ["O", "1a", 0.3338, 0.15, 0.9539], ["O", "1a", 0.3413, 0.8985, 0.9463], ["O", "1a", 0.3518, 0.4038, 0.9371], ["O", "1a", 0.3545, 0.6518, 0.9423], ["O", "1a", 0.46, 0.175, 0.1512], ["O", "1a", 0.4598, 0.6758, 0.1508], ["O", "1a", 0.4827, 0.0111, 0.4878], ["O", "1a", 0.4832, 0.5152, 0.5204], ["O", "1a", 0.5902, 0.2831, 0.6979], ["O", "1a", 0.602, 0.0264, 0.6895], ["O", "1a", 0.6025, 0.7757, 0.6899], ["O", "1a", 0.7068, 0.0483, 0.9], ["O", "1a", 0.7127, 0.5455, 0.8688], ["O", "1a", 0.7298, 0.8805, 0.2409], ["O", "1a", 0.7385, 0.3891, 0.2315], ["O", "1a", 0.8423, 0.4129, 0.4432], ["O", "1a", 0.8454, 0.6615, 0.4461], ["O", "1a", 0.8464, 0.9102, 0.4453], ["O", "1a", 0.85, 0.1584, 0.4422], ["O", "1a", 0.9159, 0.4423, 0.6594], ["O", "1a", 0.9666, 0.9278, 0.649], ["O", "1a", 0.9773, 0.2557, 0.9899], ["O", "1a", 0.9834, 0.7516, 0.9863]], "relaxed_in": "r²SCAN+U (U = 1 eV on V)", "starting_structure": "a calculated one from the Materials Project"}, "ground_state": {"method": "r²SCAN+U", "program": "dft", "energy_above_hull_meV_per_atom": 0, "band_gap_eV": 0.63, "magnetic_order": "ferrimagnetic", "kind_of_order_is_decided_in_this_method": false}, "notes_on_the_results": {"notes": ["The remaining notes are on the crystal's structure and ground state.", "The crystal's relaxation began in space group P-1 with 55 atoms in the primitive cell, and didn't keep that symmetry.", "The magnetic order is undecided, since the runs disagree on how the lowest states rank.", "Against the structure on which the magnetic orders were first compared, the lowest one's relaxation shifts atoms by up to 0.07 Å."]}, "run_times": {"this_property": ["HSE06 single point with band energies (55 atoms, 12 k-points, bands at 7 k-points, spin-polarised): 6.1 min on 32 vCPUs (AMD EPYC)."]}}